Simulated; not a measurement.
{"formula": "Ba(BF4)2", "space_group": "C2/m", "property": "Bader charges", "method": {"name": "r²SCAN, with Bader's analysis of the density", "program": "our DFT code", "known_error": "In our tests on over 100 crystals, our DFT code's and VASP's mean charges of an element differed by 0.01 e in the median, and by about 0.3 e at most, in perchlorates, where our DFT code's match a calculation with all the electrons."}, "notes": ["A Bader charge is not an oxidation state: in a salt it's usually smaller, and in an alloy it also counts how the atoms share the space.", "Our own script averages the atoms' charges, and gives any maximum of the density on a bond between two like atoms of a non-metal or metalloid to those atoms.", "The remaining notes are on the crystal's structure and ground state.", "The gap of a halide in r²SCAN is typically 25 to 35% too narrow, by our tests."], "structure": {"cell": {"a": 12.536, "b": 5.024, "c": 4.749, "beta": 112.01}, "sites": [["Ba", "2a", 0, 0, 0], ["B", "4i", 0.348, 0, 0.2876], ["F", "4i", 0.2292, 0, 0.1423], ["F", "4i", 0.4003, 0, 0.0691], ["F", "8j", 0.1153, 0.2711, 0.5342]], "relaxed_in": "r²SCAN", "starting_structure": "a measured one from the Crystallography Open Database"}, "values": {"mean_charges_e": {"Ba": 1.82, "B": 2.52, "F": -0.86}, "mean_basin_volumes_Å3": {"Ba": 23.3, "B": 1.0, "F": 14.1}}, "ground_state": {"method": "r²SCAN", "program": "our DFT code", "energy_above_hull_meV_per_atom": 0, "magnetic_order": "none"}, "run_times": {"this_property": ["Our DFT code, r²SCAN single point with Bader charges (11 atoms, 256 k-points): 15 s on 4 vCPUs (AMD EPYC)."]}}